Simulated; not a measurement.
{"formula": "Ti3Mn2Fe", "space_group": "P4/mmm", "property": "Bader charges", "method": {"name": "r²SCAN, with Bader's analysis of the density", "program": "our DFT code", "known_error": "In our tests on over 100 crystals, our DFT code's and VASP's mean charges of an element differed by 0.01 e in the median, and by about 0.3 e at most, in perchlorates, where our DFT code's match a calculation with all the electrons."}, "notes": ["Sites are numbered by element in the order of the structure's list, and are given only where an element's atoms differ by 0.05 e or more.", "A Bader charge is not an oxidation state: in a salt it's usually smaller, and in an alloy it also counts how the atoms share the space.", "Our own script averages the atoms' charges, and gives any maximum of the density on a bond between two like atoms of a non-metal or metalloid to those atoms.", "Electrons between the atoms, as in an electride, count as an atom's unless the density has a maximum there.", "The remaining notes are on the crystal's structure and ground state.", "r²SCAN puts the magnetic metals Cr, Fe and Co too low in energy beside many of their compounds, so one that has been made can seem unstable, most of all where that element is among its competing phases.", "r²SCAN can give a metal moments that are too large, or that the real one lacks, and can choose the wrong order."], "values": {"mean_charges_e": {"Ti": 1.14, "Mn": -1.07, "Fe": -1.28}, "charges_of_unlike_sites_e": {"Ti1": 1.1, "Ti2": 1.17}, "mean_basin_volumes_Å3": {"Ti": 10.3, "Mn": 16.9, "Fe": 16.8}}, "structure": {"cell": {"a": 3.004, "c": 9.026}, "sites": [["Ti", "1a", 0, 0, 0], ["Ti", "2g", 0, 0, 0.3377], ["Mn", "2h", 0.5, 0.5, 0.1666], ["Fe", "1d", 0.5, 0.5, 0.5]], "relaxed_in": "r²SCAN", "starting_structure": "a calculated one from the Alexandria database"}, "ground_state": {"method": "r²SCAN", "program": "our DFT code", "energy_above_hull_meV_per_atom": 5, "magnetic_order": "ferrimagnetic"}, "run_times": {"this_property": ["Our DFT code, r²SCAN single point with Bader charges (6 atoms, 1,024 k-points, spin-polarised): 71 s on 4 vCPUs (AMD EPYC)."]}}